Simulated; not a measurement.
{"formula": "Rb2TlAlF6", "space_group": "Fm-3m", "property": "Bader charges", "method": {"name": "r²SCAN, with Bader's analysis of the density", "program": "our DFT code", "known_error": "In our tests on over 100 crystals, our DFT code's and VASP's mean charges of an element differed by 0.01 e in the median, and by about 0.3 e at most, in perchlorates, where our DFT code's match a calculation with all the electrons."}, "notes": ["A Bader charge is not an oxidation state: in a salt it's usually smaller, and in an alloy it also counts how the atoms share the space.", "Our own script averages the atoms' charges, and gives any maximum of the density on a bond between two like atoms of a non-metal or metalloid to those atoms.", "The values leave out spin–orbit coupling.", "The remaining notes are on the crystal's structure and ground state.", "Without spin–orbit coupling, the gap in r²SCAN of a halide of Tl or Pb is typically about 10% too narrow.", "With spin–orbit coupling a gap in r²SCAN is usually too narrow, so it needn't be nearer the real one than the gap without."], "structure": {"cell": {"a": 8.879}, "sites": [["Rb", "8c", 0.25, 0.25, 0.25], ["Tl", "4a", 0, 0, 0], ["Al", "4b", 0.5, 0.5, 0.5], ["F", "24e", 0.2957, 0, 0]], "relaxed_in": "r²SCAN", "starting_structure": "a calculated one from the Materials Project"}, "values": {"mean_charges_e": {"Rb": 0.91, "Tl": 0.88, "Al": 2.63, "F": -0.89}, "mean_basin_volumes_Å3": {"Rb": 26.7, "Tl": 26.1, "Al": 3.0, "F": 15.4}}, "ground_state": {"method": "r²SCAN", "program": "our DFT code", "energy_above_hull_meV_per_atom": 14, "magnetic_order": "none"}, "run_times": {"this_property": ["Our DFT code, r²SCAN single point with Bader charges (10 atoms, 6×6×6 k-mesh): 10 s on 4 vCPUs (Intel Xeon)."]}}